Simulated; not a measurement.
{"formula": "BaPdBr5", "space_group": "C2/c", "property": "relaxed structure and formation energy", "method": {"name": "r²SCAN+rVV10", "program": "dft"}, "notes": ["The hull is built from a list of measured and predicted phases of these elements, in the same method. Most of those were relaxed by a learned potential and then loosely by DFT, which in a few left the potential's cell as it was.", "In our tests the cohesive energies of 22 transition metals missed by 0.4 eV per atom on average, and a compound carries its elements' errors in proportion.", "A label such as Br1 counts that element's sites, in the structure's order.", "The formation energy is relative to bcc Ba, fcc Pd (ferromagnetic in r²SCAN+rVV10, unlike the real metal; the moments lower that metal by about 10 meV per Pd atom) and solid Br₂."], "caution": "Some of these results are doubtful; see the notes after them.", "structure": {"cell": {"a": 11.764, "b": 6.86, "c": 10.997, "beta": 113.56}, "sites": [["Ba", "4e", 0, 0.4833, 0.25], ["Pd", "4a", 0, 0, 0], ["Br", "4e", 0, 0.9722, 0.25], ["Br", "8f", 0.1237, 0.3017, 0.5483], ["Br", "8f", 0.1873, 0.1979, 0.115]], "relaxed_in": "r²SCAN+rVV10", "before_relaxation": {"source": "a calculated one from the Alexandria database", "space_group": "C2/c", "cell": {"a": 14.233, "b": 7.052, "c": 10.505, "beta": 111.19}, "sites": [["Ba", "4e", 0, 0.4886, 0.25], ["Pd", "4a", 0, 0, 0], ["Br", "4e", 0, 0.9758, 0.25], ["Br", "8f", 0.1219, 0.2711, 0.5534], ["Br", "8f", 0.1401, 0.2365, 0.0825]]}}, "values": {"formation_energy_eV_per_atom": -1.266, "energy_above_hull_meV_per_atom": 31, "cohesive_energy_eV_per_atom": 3.28, "band_gap_eV": 0.0, "states_at_fermi_level_per_eV_per_atom": 0.05, "unenhanced_sommerfeld_coefficient_mJ_per_K2_per_mol_of_atoms": 0.12, "density_g_per_cm3": 5.25, "volume_Å3_per_atom": 29.05, "magnetic_order": "none", "dimensions_of_bonding": 3, "is_polar": false, "nearest_neighbours_Å": {"Pd–Br": 2.46, "Ba–Br": 3.26}, "neighbours": {"Ba": "10 Br at 3.26 to 3.68 Å [2 more Br at 4.32 Å]", "Pd": "6 Br (4 at 2.46 and 2 at 2.76 Å)", "Br1": "2 Pd at 2.76 Å (172° apart) and 2 Ba at 3.35 and 3.51 Å", "Br2": "1 Pd at 2.46 Å and 2 Ba at 3.26 and 3.43 Å", "Br3": "1 Pd at 2.46 Å and 2 Ba at 3.68 Å"}, "lowest_mixture_of_other_formulas": [{"formula": "Pd3Br8", "space_group": "P4_32_12", "share_of_atoms": 0.393, "formation_energy_eV_per_atom": -0.371, "structure_is_by_analogy": true}, {"formula": "BaBr2", "space_group": "Pnma", "share_of_atoms": 0.321, "formation_energy_eV_per_atom": -2.556, "structure_is_from": "the Materials Project"}, {"formula": "BaPdBr6", "space_group": "C2/c", "share_of_atoms": 0.286, "formation_energy_eV_per_atom": -1.153, "structure_is_by_analogy": true}], "energy_above_that_mixture_meV_per_atom": 31}, "notes_on_the_results": {"notes": ["DFT reaches this structure both by itself and after a learned potential has taken the relaxation's first steps. No distortion of lower symmetry was looked for, except any that an order of spins or orbitals brings, so the crystal may be unstable against one.", "The states at the Fermi level are averaged over about 0.1 eV. Its bands overlap so little that this average may be what gives it most of them, so they and the Sommerfeld coefficient are only rough.", "The crystal's relaxation moved far from the starting structure.", "Through its 10 Br, Ba shares faces with 2 Pd, edges with 2 Ba and 2 Pd, and corners with 6 Ba and 2 Pd. Through its 6 Br, Pd shares faces with 2 Ba, edges with 2 Ba, and corners with 2 Ba and 2 Pd (Pd–Br–Pd 172°).", "The crystal's strongest bonds, judged by their lengths, formed layers before its relaxation, and now form a three-dimensional network. A bond that joins them, Ba–Br, has shortened from 5.09 to 3.68 Å.", "No lower state came from starting with parallel or opposed spins.", "It has no gap, as the valence and conduction bands overlap, by at least 0.07 eV.", "Its bands, in r²SCAN+rVV10, touch or overlap only slightly, and that functional can close a real gap."], "on_the_method": {"known_error": "On compounds with a large volume per atom in our tests, it missed measured formation enthalpies by 0.06 eV per atom and volumes by 1.7% on average. Its competing phases and elements may have used any of our builds. Put on one zero, their energies agreed within 0.13 meV per atom in nine of ten, but about one magnetic run in fifty ended in another state."}}, "run_times": {"relaxation_and_ground_state": ["The learned potential PET-MAD, first guess at the structure, which DFT may not use (14 atoms): 17 s on 4 vCPUs (AMD EPYC).", "r²SCAN+rVV10 single point, 11 runs: from 7 s (14 atoms, 30 k-points, spin-polarised) to 25 s (28 atoms, 30 k-points, spin-polarised, light settings) on 16 vCPUs, summing to 2.3 min.", "r²SCAN+rVV10 single point, 2 runs (14 atoms, light settings): 15 s (63 k-points) and 15 s (60 k-points) on 4 vCPUs (Intel Xeon).", "r²SCAN+rVV10 relaxation, 4 runs (14 atoms): from 5 s (48 k-points, 2 steps) to 58 s (98 k-points, 9 steps) on 16 vCPUs, summing to 1.8 min.", "r²SCAN+rVV10 single point with band energies, 3 runs (14 atoms, 64 k-points): from 11 s (bands at 38 k-points) to 21 s (bands at 108 k-points) on 16 vCPUs, summing to 49 s.", "Together these used 82 vCPU-minutes."]}}